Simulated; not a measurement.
{"formula": "HfNiGa", "space_group": "P-62m", "property": "surface energy and work function", "of": {"face": "(1 0 -1 0)", "terminations": ["half a plane of HfNiGa, with Ga at 1.54 Å beneath it as cut", "half a plane of HfNiGa, with Ga at 1.54 Å beneath it as cut"]}, "method": {"name": "r²SCAN on a slab", "program": "dft", "known_error": "In our r²SCAN tests, work functions were 0.2 eV too low on average and up to 0.7 (37 faces of 16 crystals), and five elements' mean surface energies within 21% of measurement; compounds' are untested."}, "notes": ["The slab has no spin, so any moment that Ni would take up at the face is left out.", "The surface stress is rough: in our test on one face of a metal, it went from 0.8 to 1.9 N/m with the mesh and the thickness.", "The cut leaves half of one plane on each side, and a face that ends in a whole plane can have very different values.", "The slab's two sides end in the same planes, but their atoms may lie differently, so its energy and stress are their means, and any pair of numbers has one for each.", "The slab is bare and stoichiometric. A learned potential (PET-OMat) chose its cut and starting positions, from which r²SCAN relaxed it, with its middle held. A reconstruction may have been missed, and no other thickness was tried.", "The values leave out spin–orbit coupling."], "structure": {"cell": {"a": 6.822, "c": 3.386}, "sites": [["Hf", "3f", 0.4018, 0, 0], ["Ni", "1a", 0, 0, 0], ["Ni", "2d", "1/3", "2/3", 0.5], ["Ga", "3g", 0.7396, 0, 0.5]], "relaxed_in": "r²SCAN", "starting_structure": "a calculated one from the Materials Project", "slab": {"atoms": 54, "thickness_A": 17.7, "surface_cell": {"a": 3.39, "b": 13.64, "gamma": 90.0}}}, "values": {"mean_surface_energy_J_per_m2": 2.31, "work_function_eV": [4.26, 4.26], "mean_tensile_surface_stress_averaged_over_directions_N_per_m": 1.5, "outer_atoms_move_out_from_slab_middle_A": [{"Hf": -0.27, "Ni": -0.2, "Ga": 0.19}, {"Ni": -0.2, "Ga": 0.19, "Hf": -0.27}]}, "ground_state": {"method": "r²SCAN", "program": "dft", "energy_above_hull_meV_per_atom": 0, "magnetic_order": "none"}, "notes_on_the_results": {"notes": ["The cut breaks 17.3 Hf–Ga (2.94 Å), 17.3 Hf–Ni (2.68 to 2.74 Å) and 13.0 Ni–Ga (2.45 to 2.56 Å) bonds per nm², for the two new faces together.", "Another cut of this face gives 2.24 J/m², as the mean of its two sides."]}, "run_times": {"this_property": ["The learned potential PET-OMat, first guess at the structure, which DFT may not use (9 atoms): 9 s on 4 vCPUs (Intel Xeon).", "The learned potential PET-OMat, screening and relaxations of candidate slabs, 3 runs (at most 112 atoms): from 69 s (1 face) to 5.4 min (9 faces) on 16 vCPUs (AMD EPYC), summing to 8.3 min.", "r²SCAN relaxation in a fixed cell, 4 runs (cell with vacuum): from 63 s (27 atoms, 66 k-points, 5 steps) to 3.9 min (72 atoms, 24 k-points, 6 steps) on 16 vCPUs, summing to 9.6 min.", "r²SCAN relaxation in a fixed cell (36 atoms, 44 k-points, cell with vacuum, 5 steps): 6.0 min on 4 vCPUs (Intel Xeon 6975P-C).", "r²SCAN single point, 5 runs: from 67 s (9 atoms, 1,520 k-points) to 7.3 min (45 atoms, 64 k-points, cell with vacuum) on 4 vCPUs, summing to 21 min.", "r²SCAN single point, 5 runs: from 66 s (18 atoms, 704 k-points) to 4.1 min (72 atoms, 40 k-points, cell with vacuum) on 16 vCPUs (AMD EPYC), summing to 12 min.", "Together these used 9.7 vCPU-hours.", "These runs were for 5 cuts of its faces together."]}}